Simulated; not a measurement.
{"film": "amorphous In–Ga–Zn oxide (In:Ga:Zn = 4:1:1)", "defect": "one added H", "method": "Plane-wave PAW DFT in VASP 6.6.1, with the potentials In_d, Ga_d_GW, Zn, O and H, at 450 eV, in a periodic amorphous cell of about 72 metal atoms, made self-consistent at the one k-point (¼, ¼, ¼). Each run begins with a rough one in PBEsol, which in a charged cell gives a BRMIX warning, as it starts from neutral atoms. Every run is a single point at a structure that r²SCAN relaxed in our DFT code, in a cell that a learned potential had quenched. A defect's structure is a minimum from a search about one site. It needn't be the lowest there, nor its charge the stable one. The cell has one defect for about 100 O, and a uniform background cancels any charge. Its O are matched to the perfect film's by the least movement, which also names any vacant site, and a distance from the defect is from the nearest of that site and its H. r²SCAN and LAK are meta-GGAs, and HSE06 is a screened hybrid. A shift is a core electron's binding energy, as XPS sees it, less its element's mean in the perfect cell. An initial-state shift has no hole, and is that of the depth of r²SCAN's 1s level, for the metals too. A shift with the hole comes from the cost in total energy of taking an electron from one atom's O 1s, In 3d, Ga 2p or Zn 2p shell and out of the cell, while the valence electrons relax, without spin, and the atoms and the other core electrons are held. That cost less the 1s level's depth is set against its mean over eight O, or two atoms of that metal, drawn at random from the perfect cell, and the difference is added to the initial-state shift. A defect's cell is aligned with the perfect one on the levels of the half of the atoms that lie furthest from the defect. The atoms described are any hydroxyl's O, the nearest metal to any H on metal and, where electrons are trapped, the nearby metal or pair of metals whose spheres gain most s electrons in r²SCAN. Beside an H, those must also match the metals that hold the electrons in our DFT code. If that leaves no O or no metal, the most changed one is added, which is that within 4 Å whose 1s level the defect moves most, up or down. In, Ga and Zn count as bonded to O within 2.65, 2.35 and 2.5 Å, and to H within 2.45, 2.2 and 2.25, and H to O within 1.3.", "film's_making": "The film is modelled by 7 cubic, periodic and stoichiometric cells of 174 atoms, with no surface and no hydrogen of their own. A learned potential cooled each from a melt, at 10 K/ps from 1,900 to 700 K, at no pressure. 1 more of this film's cells was dropped for beginning to crystallise. r²SCAN relaxed the cells to zero pressure, though a cube keeps a shear stress of about 1 GPa, and aged them: it put a vacancy (neutral, and +2) or a proton at each O, or a hydride beside each metal atom, relaxed, undid that and relaxed again, and kept any form that was over 0.04 eV lower with no O–O or metal–metal bond. A wider search can still find lower ones. A sputtered or ALD film isn't made so, and its structure may differ.", "known_errors": "An initial-state shift can have the wrong sign beside a defect: in our first 450 or so defects, r²SCAN's hole added 0.4 to 1.0 eV at a hydroxyl, and took 0.3 to 1.0 eV from a metal with trapped electrons, 0.2 ± 0.1 from a hydride's metal and 0.1 ± 0.2 from an O beside a vacancy. Beside a charged defect that was alone, with no free carriers, the shifts would be roughly 0.2 eV higher for each positive charge and lower for each negative one, which can be 100% of them, and that isn't added. The few drawn atoms leave the zero of the shifts with a hole unsure by about 0.04 eV, or 8% of a shift of 0.5 eV. In five defects' cells, a cutoff of 600 eV or four k-points moved r²SCAN's shifts by at most 0.01 eV, or 2% of their mean size. Between gases, such shifts were within about 5% of those of PySCF with all electrons, though each metal had only two or three gases. No larger cell was tried, and no second code has repeated a film.", "lab_check": "Against hydroxyls' measured O 1s shifts in eight crystalline hydroxides and oxyhydroxides, r²SCAN's were 14% (0.16 eV) off on average, mostly too small, which passes our bar of 25%. LAK's and HSE06's were 12% off. In amorphous InGaZnO₄, ZnGa₂O₄ and ZnAl₂O₄, seven separations of O 1s from a metal's line, less the same in that metal's own oxide, were 92% (0.23 eV) off in r²SCAN, which misses that bar, though the sources themselves scatter by 0.1 to 0.3 eV. The shifts of metal–metal bonds in GaSe and InSe had the right sign and were 33% too small, but are too few for a test. No shift at a vacancy or a hydride was checked.", "series": "XPS shifts: added H atoms in amorphous In–Ga–Zn oxide (In:Ga:Zn = 4:1:1)", "cell": {"name": "cell 7, site 130", "atoms_with_no_defect": "In48 Ga12 Zn12 O102", "side_Å": 13.24, "film's_density_g/cm³": 6.37}, "charge": "+1", "hydrogen_is": "a hydroxyl", "atoms_within_4_Å_of_the_defect_or_described_below,_by_their_numbers_in_this_cell,_xyz_in_Å": "H 174: 0.00 0.00 0.00; O 135: -0.94 -0.07 -0.39; O 130: 1.32 -0.13 0.82; Zn 68: -1.37 1.92 -0.58; Ga 51: -2.10 -1.17 0.78; In 4: 0.97 -2.19 0.89; O 77: -0.50 2.31 1.25; In 17: -1.13 -1.41 -2.16; O 152: 0.68 -2.50 -1.16; In 26: 0.88 1.21 2.45; O 157: -0.93 -2.34 1.55; In 22: 3.06 0.60 -0.18; O 154: 2.65 -0.13 -2.06; O 133: -2.96 -1.75 -0.73; O 171: -0.69 2.84 -2.09; O 145: -2.96 -0.16 2.06; O 162: 2.63 2.53 0.60; O 113: -0.25 0.06 3.70; O 91: -3.07 2.46 0.19; O 132: 0.41 -1.48 -3.68", "atoms": [{"line": "O 1s of atom 135", "is": "a hydroxyl's O", "neighbours_(and_how_many_O_each_metal_has)": "Ga at 1.98 Å (4 O), Zn at 2.05 Å (4 O), In at 2.23 Å (6 O); H at 1.023 Å", "from_the_defect_Å": 1.02, "in_the_perfect_film": "Ga at 1.88 Å (4 O), Zn at 1.98 Å (4 O), In at 2.12 Å (6 O)", "moved_from_there_Å": 0.17, "initial-state_shift_in_r²SCAN_eV": 1.55, "of_which_the_change_from_the_perfect_film_eV": 1.21, "shift_with_the_hole_eV": {"r²SCAN": 2.18, "LAK": 2.29, "HSE06": 2.23}}, {"line": "Ga 2p of atom 51", "is": "the most changed metal within 4 Å", "neighbours": "O at 1.82, 1.83, 1.84 and 1.98 Å; nearest metal Ga at 3.11 Å", "from_the_defect_Å": 2.52, "in_the_perfect_film": "O at 1.84, 1.85, 1.85 and 1.88 Å; nearest metal In at 3.06 Å", "moved_from_there_Å": 0.1, "initial-state_shift_in_r²SCAN_eV": 0.56, "of_which_the_change_from_the_perfect_film_eV": 0.43, "shift_with_the_hole_eV": {"r²SCAN": 0.58, "LAK": 0.62, "HSE06": 0.62}}], "other_atoms_within_4_Å": {"columns": "the atom (and its neighbours), its distance from the defect in Å, its initial-state shift in r²SCAN, and the change in that from the perfect film, in eV", "rows": ["O 130 (In3, was In4) 1.56 0.37 0.24", "Zn 68 (4 O) 2.43 0.22 0.27", "In 4 (4 O) 2.56 0.55 0.35", "O 77 (In3Zn) 2.67 0.02 -0.01", "In 17 (6 O) 2.82 0.50 0.21", "O 152 (In4) 2.84 0.54 0.12", "In 26 (5 O) 2.87 0.14 0.08", "O 157 (In2Ga) 2.96 0.56 0.21", "In 22 (5 O) 3.12 0.22 0.06", "O 154 (In2Ga) 3.36 0.19 -0.04", "O 133 (In2Ga) 3.51 0.39 0.23", "O 171 (InGaZn) 3.60 -0.06 0.07", "O 145 (InGa3) 3.61 0.89 0.09", "O 162 (In4) 3.70 0.33 0.03", "O 113 (In3) 3.71 0.09 -0.08", "O 91 (In2GaZn) 3.94 0.09 0.15", "O 132 (In4) 3.99 0.18 0.08"]}, "initial-state_shifts_in_r²SCAN_of_the_cell's_101_O_other_than_a_hydroxyl's": {"mean_change_from_the_perfect_film_of_the_12_within_4_Å_eV": 0.09, "greatest_eV": {"here": 0.91, "at_the_same_sites_in_the_perfect_film": 0.93}, "number_over_+0.8_eV": {"here": 3, "at_the_same_sites_in_the_perfect_film": 1}}, "rough_addition_to_the_shifts_beside_the_defect_if_it_were_alone,_with_no_background_or_free_carriers,_as_a_point_charge_in_the_film's_calculated_static_permittivity_eV": 0.18, "mean_seconds_for_one_hole_on_16_vCPUs,_with_the_last_two_starting_from_r²SCAN's_orbitals": {"the start in PBEsol": 308, "r²SCAN": 725, "LAK": 628, "HSE06": 3394}, "run_times": ["r²SCAN ground state, with core levels and field gradients, in VASP, 2 runs (174 to 175 atoms): 529 to 789 s each on 16 vCPUs (Intel Xeon).", "single points with a core hole in r²SCAN, then LAK, then HSE06, in VASP, 2 runs (175 atoms): 4,658 to 5,459 s each on 16 vCPUs (Intel Xeon).", "LAK ground state, with core levels and field gradients, in VASP (175 atoms): 1,001 s on 16 vCPUs (AMD EPYC).", "HSE06 ground state, with core levels and field gradients, in VASP (175 atoms): 2,496 s on 16 vCPUs (AMD EPYC)."]}